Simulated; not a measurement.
{"formula": "BaAu2P4", "space_group": "Fddd", "property": "point defect", "of": {"defect": "Ba vacancy"}, "method": {"name": "r²SCAN supercell at one k-point, searched from several starting structures in PBEsol, corrected for its size, and set against HSE06's band edges", "program": "VASP 6.6.1, with our DFT code for the band edges and the permittivity, and pydefect 0.10.1 for the correction", "known_error": "This sort of defect wasn't checked systematically, but donors' levels deeper than 0.1 eV were 0.4 eV from measured ones on average, and anion vacancies' 0.6 eV; formation energies were 0.5 eV off for Schottky and Frenkel pairs, nearly all in halides, and a like calculation of neutral oxygen vacancies was 0.8 eV off."}, "notes": ["Charges from +2 to −2 were calculated, in a supercell of 56 atoms whose images lie 11.1 Å apart. There, at one mean-value k-point, away from Γ, VASP relaxed eight defect structures with PBEsol, and then, with r²SCAN, the best at each charge that the defect held. A relaxation stops, often at its first step in the second functional, once it is predicted to gain under 4 meV more in the first or 8 meV in the second, and that gain is counted. One that runs out of steps may have up to 50 meV left. The size correction (after Kumagai and Oba) uses a static permittivity of 14 to 24 by axis."], "caution": "Some of these results are doubtful; see the notes after them.", "values": {"host_band_gap_eV": 0.69, "stable_charges": [-1, -2], "further_charges_may_be_stable": true, "transition_levels": [{"charges": "-1/-2", "above_valence_band_eV": null, "below_conduction_band_eV": null}], "formation_energy_with_fermi_level_at_valence_band_top_eV": {"-1": null, "-2": 1.75}, "formation_energy_with_fermi_level_in_mid_gap_eV": 1.07, "growth_for_these_energies": {"favours_the_defect": "most", "chemical_potentials_from_elements_at_0_K_eV": {"Ba": -3.18}, "in_equilibrium_with": ["solid Au₂P₃ from the Materials Project", "solid Ba₃P₁₄ from the Materials Project"]}, "opposite_growth": {"chemical_potentials_from_elements_at_0_K_eV": {"Ba": -2.63}, "in_equilibrium_with": ["solid BaP₃ from the Materials Project", "solid BaAuP from the Materials Project"], "adds_to_formation_energy_eV": 0.55}}, "structure": {"origin_choice": 2, "cell": {"a": 6.456, "b": 9.061, "c": 22.313}, "sites": [["Ba", "8a", 0.125, 0.125, 0.125], ["Au", "16g", 0.125, 0.125, 0.2892], ["P", "32h", 0.0638, 0.0116, 0.546]], "relaxed_in": "r²SCAN", "starting_structure": "a measured one from the Crystallography Open Database"}, "ground_state": {"method": "r²SCAN", "program": "our DFT code", "energy_above_hull_meV_per_atom": 0, "magnetic_order": "none"}, "notes_on_the_results": {"notes": ["Aligned by the mean electrostatic potential, HSE06's valence-band top lies 0.24 eV below r²SCAN's, and its conduction-band bottom 0.01 eV below r²SCAN's, whose gap is 0.46 eV with the supercell's settings. These values leave out spin–orbit coupling, which widens the ground state's gap by 0.05 eV. Unless it is said below, a deep level stays put while those edges move, so its depth changes by that edge's shift.", "The level (−1/−2) isn't settled: at a charge of −1, its hole might trap itself in so polar a crystal, and no distortion that would trap it was calculated. It isn't known whether the defect can turn positive.", "At a charge of −2, its 6 nearest Au (at first 3.38 to 3.66 Å away) move about 0.1 Å inwards, and its 8 nearest P (at first 3.49 to 3.94 Å away) move by under 0.05 Å on average.", "These further numbers aren't settled. With a calculated band mass of 0.26 free-electron masses, a hydrogen-like model would bind the hole at a charge of −1 by roughly 0.039 eV.", "Whether a charge more positive than −1 is stable isn't known, since that turns on an energy that this method can't give.", "These numbers aren't settled, and are only for information. With the Fermi level at the valence-band top, the formation energy came out at 1.70 eV or less at a charge of 0 and 1.71 eV or less at −1. A bound isn't a run's energy, but that of the next charge with a weakly bound carrier added.", "The remaining notes are on the crystal's structure and ground state.", "In r²SCAN, a gap as narrow as this crystal's is often half the real one, or less."]}, "run_times": {"this_property": ["Our DFT code, r²SCAN single point (14 atoms, 32 k-points): 8 s on 4 vCPUs (AMD EPYC).", "Our DFT code, HSE06 single point with band energies (14 atoms, 63 k-points, bands at 5 k-points): 3.9 min on 16 vCPUs (AMD EPYC).", "Our DFT code, r²SCAN single point with band energies (14 atoms, 72 k-points, bands at 4 k-points): 14 s on 4 vCPUs (AMD EPYC).", "Our DFT code, r²SCAN DFPT Γ-point phonons, permittivity and Born charges with their ground state (14 atoms, 96 k-points, 280-point k-mesh for the density and further k-points of its own for the field's response): 2.0 min on 16 vCPUs (AMD EPYC).", "Our DFT code, r²SCAN DFPT Γ-point phonons with their ground state (14 atoms, 297 k-points): 1.8 min on 16 vCPUs (AMD EPYC).", "pydefect, finite-size charge corrections, 7 runs: 2 to 3 s each on 4 vCPUs (AMD EPYC), summing to 15 s.", "Its runs, timed or not, include those on the perfect crystal, and any on an element, but not those behind its hull of competing phases."]}}